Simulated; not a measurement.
{"formula": "PbCN2", "space_group": "Pnma", "property": "lattice thermal conductivity", "of": {"temperature_K": 300}, "method": {"name": "the phonons' Boltzmann equation with three-phonon, four-phonon and isotope scattering, and wave-like tunnelling between branches, on forces from r²SCAN+rVV10", "program": "The DFT code, phono3py 4.13 and FourPhonon 1.3, with our own scripts for the force constants", "known_error": "In our tests near 300 K, some in PBEsol, crystals that were too anharmonic for this method or had imaginary modes came out at 0.3 to 4 times the measured value."}, "notes": ["The crystal is taken as perfectly ordered, and any mixing of its elements on one kind of site, as in a solid solution, would usually lower the conductivity, and greatly if their masses differ widely.", "Wavevectors q are in the reciprocal axes of the conventional cell.", "The vibrations are calculated without spin–orbit coupling, which can shift them with such heavy atoms.", "The remaining notes are on the crystal's structure and ground state.", "With spin–orbit coupling a gap in r²SCAN+rVV10 is usually too narrow, so it needn't be nearer the real one than the gap without."], "caution": "Some of these results are doubtful; see the notes after them.", "values": {"conductivity_W_per_m_K": null}, "structure": {"cell": {"a": 5.535, "b": 3.83, "c": 11.714}, "sites": [["Pb", "4c", 0.1097, 0.25, 0.1378], ["C", "4c", 0.3814, 0.25, 0.9005], ["N", "4c", 0.0812, 0.25, 0.6425], ["N", "4c", 0.1723, 0.25, 0.9392]], "relaxed_in": "r²SCAN+rVV10", "starting_structure": "a calculated one from the Materials Project"}, "ground_state": {"method": "r²SCAN+rVV10", "program": "dft", "energy_above_hull_meV_per_atom": 53, "magnetic_order": "none"}, "notes_on_the_results": {"notes": ["The conductivity isn't settled, since the calculation gives its phonons a mean width of 10.6% of their frequencies, which is too wide for the method, whose limit is 8%. That width may be the method's error, since the crystal has stiff bonds, with phonons up to 2159 cm⁻¹, and where such bonds swing, as in a molecular ion, this method can overstate four-phonon scattering. Without four-phonon scattering, whose calculated rates are unsure once they are so high, the mean width would be 5.9%. The fitted force constants give no imaginary phonon.", "Much of the heat would pass by tunnelling between modes, which this method overestimates in a crystal of weakly bound layers, chains or molecules. The solution itself came to 1.56 W/(m K), as a mean over directions. That and the figures below may be far off, and count as no values. In our tests, crystals that were too anharmonic mostly came out at 0.4 to 0.9 times their measured conductivities, but CuI at 4 times. The force constants were fitted to the forces in 86 randomly displaced supercells, with Born charges found by perturbation theory with r²SCAN.", "By direction, the solution came to 1.92 W/(m K) along a, 1.94 along b and 0.81 along c. The lowest isn't settled, since much of it is tunnelling between modes, which this method overestimates across weakly bound layers or chains.", "The heat capacity is 1.91 MJ/(m³ K). In displacements as large as classical thermal motion's, the cubic forces are 16% of the harmonic ones. The strongest bonds set that figure, which says little of a loosely held atom. Over all the modes, most of which carry little heat, the phonons' widths are on average 10.6% of their frequencies, and would be 5.9% without four-phonon scattering. Four-phonon collisions make 33% of the scattering of those that carry the heat.", "Half of the heat is carried by phonons below 38 cm⁻¹, and nine tenths below 162, in a spectrum that reaches 2159 and whose widest gap runs from 1300 to 1967. Half is carried by free paths of over 5.7 nm, in modes that hold 3.1% of the heat capacity. Half is carried by phonons that are faster than 1.6 km/s, and half by those that live longer than 3.7 ps. These medians follow whichever modes still carry the heat, so more scattering can raise them.", "By frequency, in steps of 25 cm⁻¹ from zero, the shares of the heat are 31, 33, 13, 7, 3, 1, 2, 2 and 2%, with 5% above 225. By branch, counted from the lowest at each wavevector, the first 6 carry 15, 19, 14, 10, 6 and 3%, and the other 42 together 32%.", "These are the 8 modes with the largest shares of the heat on this mesh of 585 wavevectors, each with its number of equivalent wavevectors, its frequency, speed and lifetime, and their joint share: branch 3 at q = (0, 0, 1/5), ×2, 16 cm⁻¹, 2.6 km/s, 45 ps, 2.9%; branch 2 at q = (0, 0, 1/5), ×2, 9 cm⁻¹, 1.6 km/s, 100 ps, 2.2%; branch 4 at q = (1/9, 0, 0), ×2, 24 cm⁻¹, 3.5 km/s, 12 ps, 1.7%; branch 2 at q = (0, 1/13, 1/5), ×4, 15 cm⁻¹, 1.9 km/s, 24 ps, 1.7%; branch 4 at q = (1/9, 0, 1/5), ×4, 27 cm⁻¹, 3.1 km/s, 9.1 ps, 1.6%; branch 1 at q = (0, 1/13, 0), ×2, 6 cm⁻¹, 1.4 km/s, 56 ps, 1.3%; branch 2 at q = (1/9, 1/13, 1/5), ×8, 20 cm⁻¹, 1.8 km/s, 11 ps, 1.2%; branch 3 at q = (0, 1/13, 0), ×2, 23 cm⁻¹, 3.3 km/s, 9.2 ps, 1.2%. The modes nearest Γ also stand for the longer waves that the mesh misses, so their shares, and those of the lowest frequencies, depend on the mesh. The four-phonon rates are sampled at random, so the lifetime and share of a mode that is scattered mostly that way can be far off.", "It would be 38% higher without four-phonon scattering, the same with one isotope of each element, and 1% lower by relaxation times, which treat every collision as resisting the flow. Tunnelling between modes gives 36% of it, or 0.57 W/(m K), which is left out of the shares of the heat above. Our own correction for the longest sound waves, which phono3py's mesh samples poorly, gives 6% of the conductivity. In grains of 100 nm, whose walls scatter every phonon, it is 1.43 W/(m K), or 92% as much. That includes 0.57 W/(m K) of tunnelling, which was calculated again with the walls' scattering added to the modes' widths. Of the heat in those grains, tunnelling aside, half is carried below 43 cm⁻¹ and nine tenths below 177, and the lowest three branches carry 43%. Tunnelling isn't calculated again for the mean values without four-phonon scattering and with one isotope of each element, but is held at 0.57 W/(m K).", "By the fitted force constants, the lowest optical mode at Γ is 17 cm⁻¹, moving the atoms mostly along b, with 96% of its kinetic energy on Pb; and the lowest mode of the waves that double the cell, at q = (0, 0, 1/2), is 13 cm⁻¹, moving the atoms mostly along b, with 91% of its kinetic energy on Pb. Under 40 cm⁻¹ the fit can be off by tens of cm⁻¹, and can hide a weak instability. A mode can be low because its atoms are heavy, so these shares needn't show which atom is held most loosely.", "At 300 K its phonons are strongly damped. Heat then also shifts their frequencies, which is left out, and can change the value by a third or more. The widths and the four-phonon share may be too high, and the conductivity too low, since the crystal has stiff bonds, with phonons up to 2159 cm⁻¹, and where such bonds swing, as in a molecular ion, this method can overstate four-phonon scattering.", "A separate calculation of its harmonic spectrum, by frozen waves, found no imaginary mode at its own wavevectors.", "The remaining notes are on the crystal's structure and ground state.", "Spin–orbit coupling narrows the gap in r²SCAN+rVV10 little, if at all. In our tests on such compounds of Pb, Bi or Po, that gap was typically 20 to 30% narrower than HSE06's, which may itself be too wide."]}, "run_times": {"this_property": ["Drawing of randomly displaced supercells: 2 s on 4 vCPUs (AMD EPYC).", "r²SCAN+rVV10 single point, 66 runs: from 5 s (80 atoms, 2 k-points) to 19 s (80 atoms, 2×2×2 k-mesh) on 16 vCPUs (AMD EPYC), summing to 11 min.", "r²SCAN+rVV10 single point, 24 runs: from 13 s (48 atoms, 4 k-points) to 20 s (64 atoms, 2 k-points) on 4 vCPUs (AMD EPYC), summing to 6.3 min.", "r²SCAN DFPT permittivity and Born charges with their ground state (16 atoms, 64 k-points, further k-points of its own for the field's response): 19 s on 16 vCPUs (AMD EPYC).", "phono3py and FourPhonon, phonon Boltzmann transport with three-phonon scattering and randomly sampled four-phonon processes, after a fit of force constants to given forces (16 atoms, 585 three-phonon q-points): 4.0 min on 16 vCPUs (AMD EPYC).", "Together these used 4.4 vCPU-hours."]}}